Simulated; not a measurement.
{"material": "amorphous Hf₀.₅Mg₀.₅O₁.₂₉N₀.₁₄ on GaN", "family": "amorphous insulators on GaN and silicon carbide", "design": {"channel": "GaN", "host": "Mg", "guest": "Hf", "share": 0.5, "nitrogen": 0.1}, "what": "one periodic stack of amorphous Hf₀.₅Mg₀.₅O₁.₂₉N₀.₁₄ and GaN(0001), with two interfaces", "formula": "Ga120Hf24Mg24H18N128O69", "method": "Quenched from the melt with the learned potential PET-MAD, and partly relaxed in r²SCAN with the channel's inner planes held. The barriers use this stack's line-up, HSE06 edges for the channel, and dielectric-dependent PBE0 edges for the vibrating glass. The channel is two mirrored halves, whose backs are capped with hydrogen and face each other across a gap.", "check_against_measurements": {"summary": "Barriers for holes were compared with 18 photoemission values from three groups, mostly of simple oxides on GaN. A change of insulator within one group's values was 0.63 eV off, against 1.03 eV for predicting no change, but among the metal oxides alone it was hardly better than predicting no change. Barriers for electrons failed the same check (1.6 eV off, no better than no change), and oxynitrides, the interface's own dipole and the other properties are unchecked.", "properties": {"barrier for holes": {"bar": "missed, with an error in a change of 0.63 eV, where 0.5 was allowed and predicting no change gives 1.03", "least_change_taken_as_resolved": "0.65 eV"}}, "failed": {"barrier for electrons": "an error in a change of 1.63 eV, against a bar of 0.50 and 1.60 for predicting no change"}}, "known_limit": "Against 12 measured cases on GaN and SiC, ten of this method's conduction edges were within about 0.8 eV, as often high as low. MgO's was about 3 eV too low, and that of an oxide of Al and Ti 1.5 eV too high. So a change in the barrier for electrons between insulators was no better than predicting none.", "caveats": ["By our own rule, a cell is partly crystallised if its cations' strongest Bragg peak is over half a perfect crystal's. Glassy ones have 0.15 to 0.4 of it, and some lie between.", "The hybrid's gaps of these glasses can miss those of real films by about 2 eV either way. Silica's is 9.9 eV against a measured 8.9 (Afanas'ev and Stesmans, 2000), and MgO's barriers on GaN are 2.3 eV for holes and 0.1 for electrons, against a measured 1.2 and 2.8 (Supardan and colleagues, 2019)."], "why_null": "On GaN, this method put the conduction edge about 3 eV too low for MgO, and 1.5 eV too high for an oxide of Al and Ti, so it gives no barrier for electrons for insulators like those.", "against_photoemission": "This very pair wasn't compared. In the check's HfO₂ on GaN, the barrier for holes is 0.31 eV above the median of 2 series of measurements (whose values span 1.3 eV). In the check's MgO on GaN, the insulator's conduction edge over the channel's valence edge is 2.91 eV below one group's measured value, and the barrier for holes is 1.12 eV above one group's measured value. Nitrogen moves the valence edge, and this design may miss by another amount.", "quench_ps": 13.8, "partly_crystallised": false, "strongest_bragg_peak_of_the_cations": 0.333, "barriers_ev": {"electrons": null, "holes": 0.984}, "r2scan_gap_at_one_k_point_ev": 2.15, "largest_force_left_ev_angstrom": 0.096, "structure_from_learned_potential": {"lattice_angstrom": [[9.567, 5.524, 0.0], [-9.567, 5.524, 0.0], [0.0, 0.0, 46.385]], "sites_fractional": [["Ga", 0.9985, 0.4981, 0.6057], ["Ga", 0.1664, 0.829, 0.6043], ["Ga", 0.0006, 0.9983, 0.6035], ["Ga", 0.1697, 0.3352, 0.606], ["Ga", 0.3313, 0.6657, 0.6052], ["Ga", 0.3341, 0.1691, 0.6051], ["Ga", 0.5022, 0.5009, 0.6047], ["Ga", 0.6692, 0.8363, 0.6035], ["Ga", 0.4986, 0.9995, 0.6035], ["Ga", 0.6646, 0.3316, 0.6047], ["Ga", 0.8333, 0.6634, 0.6053], ["Ga", 0.833, 0.1649, 0.603], ["N", 0.1677, 0.6655, 0.5907], ["N", 0.3314, 0.0003, 0.5915], ["N", 0.1678, 0.1679, 0.5913], ["N", 0.3352, 0.5022, 0.5916], ["N", 0.498, 0.8318, 0.5913], ["N", 0.498, 0.3335, 0.5908], ["N", 0.6683, 0.6672, 0.5911], ["N", 0.8357, 0.9996, 0.5896], ["N", 0.6648, 0.1643, 0.59], ["N", 0.832, 0.4981, 0.5906], ["N", 0.0006, 0.8301, 0.5912], ["N", 0.0023, 0.3326, 0.5916], ["Ga", 0.1668, 0.6663, 0.5488], ["Ga", 0.3329, 0.0002, 0.5489], ["Ga", 0.1671, 0.1673, 0.5491], ["Ga", 0.3336, 0.5003, 0.5492], ["Ga", 0.4994, 0.8328, 0.5489], ["Ga", 0.5, 0.3334, 0.5489], ["Ga", 0.6672, 0.6665, 0.549], ["Ga", 0.8337, 0.0, 0.5482], ["Ga", 0.6665, 0.1668, 0.5484], ["Ga", 0.8333, 0.4999, 0.549], ["Ga", 0.9998, 0.8323, 0.5489], ["Ga", 0.0008, 0.3337, 0.5492], ["N", 0.0, 0.5, 0.5351], ["N", 0.1667, 0.8333, 0.5351], ["N", 0.0, 0.0, 0.5351], ["N", 0.1667, 0.3333, 0.5351], ["N", 0.3333, 0.6667, 0.5351], ["N", 0.3333, 0.1667, 0.5351], ["N", 0.5, 0.5, 0.5351], ["N", 0.6667, 0.8333, 0.5351], ["N", 0.5, 0.0, 0.5351], ["N", 0.6667, 0.3333, 0.5351], ["N", 0.8333, 0.6667, 0.5351], ["N", 0.8333, 0.1667, 0.5351], ["Ga", 0.0, 0.5, 0.4929], ["Ga", 0.1667, 0.8333, 0.4929], ["Ga", 0.0, 0.0, 0.4929], ["Ga", 0.1667, 0.3333, 0.4929], ["Ga", 0.3333, 0.6667, 0.4929], ["Ga", 0.3333, 0.1667, 0.4929], ["Ga", 0.5, 0.5, 0.4929], ["Ga", 0.6667, 0.8333, 0.4929], ["Ga", 0.5, 0.0, 0.4929], ["Ga", 0.6667, 0.3333, 0.4929], ["Ga", 0.8333, 0.6667, 0.4929], ["Ga", 0.8333, 0.1667, 0.4929], ["N", 0.1667, 0.6667, 0.4791], ["N", 0.3333, 1.0, 0.4791], ["N", 0.1667, 0.1667, 0.4791], ["N", 0.3333, 0.5, 0.4791], ["N", 0.5, 0.8333, 0.4791], ["N", 0.5, 0.3333, 0.4791], ["N", 0.6667, 0.6667, 0.4791], ["N", 0.8333, 1.0, 0.4791], ["N", 0.6667, 0.1667, 0.4791], ["N", 0.8333, 0.5, 0.4791], ["N", 0.0, 0.8333, 0.4791], ["N", 1.0, 0.3333, 0.4791], ["Ga", 0.1667, 0.6667, 0.4369], ["Ga", 0.3333, 1.0, 0.4369], ["Ga", 0.1667, 0.1667, 0.4369], ["Ga", 0.3333, 0.5, 0.4369], ["Ga", 0.5, 0.8333, 0.4369], ["Ga", 0.5, 0.3333, 0.4369], ["Ga", 0.6667, 0.6667, 0.4369], ["Ga", 0.8333, 1.0, 0.4369], ["Ga", 0.6667, 0.1667, 0.4369], ["Ga", 0.8333, 0.5, 0.4369], ["Ga", 0.0, 0.8333, 0.4369], ["Ga", 1.0, 0.3333, 0.4369], ["N", 0.0, 0.5, 0.4231], ["N", 0.1667, 0.8333, 0.4231], ["N", 0.0, 0.0, 0.4231], ["N", 0.1667, 0.3333, 0.4231], ["N", 0.3333, 0.6667, 0.4231], ["N", 0.3333, 0.1667, 0.4231], ["N", 0.5, 0.5, 0.4231], ["N", 0.6667, 0.8333, 0.4231], ["N", 0.5, 0.0, 0.4231], ["N", 0.6667, 0.3333, 0.4231], ["N", 0.8333, 0.6667, 0.4231], ["N", 0.8333, 0.1667, 0.4231], ["Ga", 0.0, 0.5, 0.3809], ["Ga", 0.1667, 0.8333, 0.3809], ["Ga", 0.0, 0.0, 0.3809], ["Ga", 0.1667, 0.3333, 0.3809], ["Ga", 0.3333, 0.6667, 0.3809], ["Ga", 0.3333, 0.1667, 0.3809], ["Ga", 0.5, 0.5, 0.3809], ["Ga", 0.6667, 0.8333, 0.3809], ["Ga", 0.5, 0.0, 0.3809], ["Ga", 0.6667, 0.3333, 0.3809], ["Ga", 0.8333, 0.6667, 0.3809], ["Ga", 0.8333, 0.1667, 0.3809], ["N", 0.1667, 0.6667, 0.3671], ["N", 0.3333, 1.0, 0.3671], ["N", 0.1667, 0.1667, 0.3671], ["N", 0.3333, 0.5, 0.3671], ["N", 0.5, 0.8333, 0.3671], ["N", 0.5, 0.3333, 0.3671], ["N", 0.6667, 0.6667, 0.3671], ["N", 0.8333, 1.0, 0.3671], ["N", 0.6667, 0.1667, 0.3671], ["N", 0.8333, 0.5, 0.3671], ["N", 0.0, 0.8333, 0.3671], ["N", 1.0, 0.3333, 0.3671], ["H", 0.3333, 1.0, 0.3451], ["H", 0.1667, 0.1667, 0.3451], ["H", 0.3333, 0.5, 0.3451], ["H", 0.5, 0.8333, 0.3451], ["H", 0.6667, 0.6667, 0.3451], ["H", 0.6667, 0.1667, 0.3451], ["H", 0.8333, 0.5, 0.3451], ["H", 0.0, 0.8333, 0.3451], ["H", 1.0, 0.3333, 0.3451], ["Ga", 0.0027, 0.4986, 1.0], ["Ga", 0.164, 0.832, 0.9995], ["Ga", 0.0101, 0.0018, 0.9997], ["Ga", 0.1669, 0.3317, 0.0008], ["Ga", 0.3364, 0.6667, 0.9994], ["Ga", 0.3417, 0.1728, 0.9987], ["Ga", 0.4988, 0.5006, 0.003], ["Ga", 0.6743, 0.8351, 0.9968], ["Ga", 0.5026, 0.002, 0.0015], ["Ga", 0.6699, 0.333, 0.001], ["Ga", 0.8296, 0.6599, 0.0014], ["Ga", 0.8365, 0.1669, 0.9985], ["N", 0.1697, 0.6682, 0.0131], ["N", 0.332, 0.9981, 0.0135], ["N", 0.1728, 0.1679, 0.0138], ["N", 0.3318, 0.5007, 0.0146], ["N", 0.5059, 0.8334, 0.0126], ["N", 0.5049, 0.3363, 0.015], ["N", 0.6681, 0.6698, 0.014], ["N", 0.8391, 0.0004, 0.0121], ["N", 0.6717, 0.1673, 0.0141], ["N", 0.8371, 0.4987, 0.0142], ["N", 0.9974, 0.8293, 0.0138], ["N", 0.9997, 0.3317, 0.0142], ["Ga", 0.1673, 0.6672, 0.0555], ["Ga", 0.3327, 0.9998, 0.0556], ["Ga", 0.1678, 0.1669, 0.0558], ["Ga", 0.3327, 0.5003, 0.0564], ["Ga", 0.5013, 0.833, 0.0553], ["Ga", 0.5002, 0.333, 0.0564], ["Ga", 0.6672, 0.6683, 0.0561], ["Ga", 0.8338, 0.9999, 0.055], ["Ga", 0.6681, 0.167, 0.0561], ["Ga", 0.834, 0.4997, 0.0562], ["Ga", 1.0, 0.8331, 0.0559], ["Ga", 0.9996, 0.3329, 0.0559], ["N", 0.0, 0.5, 0.0698], ["N", 0.1667, 0.8333, 0.0698], ["N", 0.0, 0.0, 0.0698], ["N", 0.1667, 0.3333, 0.0698], ["N", 0.3333, 0.6667, 0.0698], ["N", 0.3333, 0.1667, 0.0698], ["N", 0.5, 0.5, 0.0698], ["N", 0.6667, 0.8333, 0.0698], ["N", 0.5, 0.0, 0.0698], ["N", 0.6667, 0.3333, 0.0698], ["N", 0.8333, 0.6667, 0.0698], ["N", 0.8333, 0.1667, 0.0698], ["Ga", 0.0, 0.5, 0.112], ["Ga", 0.1667, 0.8333, 0.112], ["Ga", 0.0, 0.0, 0.112], ["Ga", 0.1667, 0.3333, 0.112], ["Ga", 0.3333, 0.6667, 0.112], ["Ga", 0.3333, 0.1667, 0.112], ["Ga", 0.5, 0.5, 0.112], ["Ga", 0.6667, 0.8333, 0.112], ["Ga", 0.5, 0.0, 0.112], ["Ga", 0.6667, 0.3333, 0.112], ["Ga", 0.8333, 0.6667, 0.112], ["Ga", 0.8333, 0.1667, 0.112], ["N", 0.1667, 0.6667, 0.1258], ["N", 0.3333, 1.0, 0.1258], ["N", 0.1667, 0.1667, 0.1258], ["N", 0.3333, 0.5, 0.1258], ["N", 0.5, 0.8333, 0.1258], ["N", 0.5, 0.3333, 0.1258], ["N", 0.6667, 0.6667, 0.1258], ["N", 0.8333, 1.0, 0.1258], ["N", 0.6667, 0.1667, 0.1258], ["N", 0.8333, 0.5, 0.1258], ["N", 0.0, 0.8333, 0.1258], ["N", 1.0, 0.3333, 0.1258], ["Ga", 0.1667, 0.6667, 0.168], ["Ga", 0.3333, 1.0, 0.168], ["Ga", 0.1667, 0.1667, 0.168], ["Ga", 0.3333, 0.5, 0.168], ["Ga", 0.5, 0.8333, 0.168], ["Ga", 0.5, 0.3333, 0.168], ["Ga", 0.6667, 0.6667, 0.168], ["Ga", 0.8333, 1.0, 0.168], ["Ga", 0.6667, 0.1667, 0.168], ["Ga", 0.8333, 0.5, 0.168], ["Ga", 0.0, 0.8333, 0.168], ["Ga", 1.0, 0.3333, 0.168], ["N", 0.0, 0.5, 0.1818], ["N", 0.1667, 0.8333, 0.1818], ["N", 0.0, 0.0, 0.1818], ["N", 0.1667, 0.3333, 0.1818], ["N", 0.3333, 0.6667, 0.1818], ["N", 0.3333, 0.1667, 0.1818], ["N", 0.5, 0.5, 0.1818], ["N", 0.6667, 0.8333, 0.1818], ["N", 0.5, 0.0, 0.1818], ["N", 0.6667, 0.3333, 0.1818], ["N", 0.8333, 0.6667, 0.1818], ["N", 0.8333, 0.1667, 0.1818], ["Ga", 0.0, 0.5, 0.224], ["Ga", 0.1667, 0.8333, 0.224], ["Ga", 0.0, 0.0, 0.224], ["Ga", 0.1667, 0.3333, 0.224], ["Ga", 0.3333, 0.6667, 0.224], ["Ga", 0.3333, 0.1667, 0.224], ["Ga", 0.5, 0.5, 0.224], ["Ga", 0.6667, 0.8333, 0.224], ["Ga", 0.5, 0.0, 0.224], ["Ga", 0.6667, 0.3333, 0.224], ["Ga", 0.8333, 0.6667, 0.224], ["Ga", 0.8333, 0.1667, 0.224], ["N", 0.1667, 0.6667, 0.2378], ["N", 0.3333, 1.0, 0.2378], ["N", 0.1667, 0.1667, 0.2378], ["N", 0.3333, 0.5, 0.2378], ["N", 0.5, 0.8333, 0.2378], ["N", 0.5, 0.3333, 0.2378], ["N", 0.6667, 0.6667, 0.2378], ["N", 0.8333, 1.0, 0.2378], ["N", 0.6667, 0.1667, 0.2378], ["N", 0.8333, 0.5, 0.2378], ["N", 0.0, 0.8333, 0.2378], ["N", 1.0, 0.3333, 0.2378], ["H", 0.3333, 1.0, 0.2598], ["H", 0.1667, 0.1667, 0.2598], ["H", 0.3333, 0.5, 0.2598], ["H", 0.5, 0.8333, 0.2598], ["H", 0.6667, 0.6667, 0.2598], ["H", 0.6667, 0.1667, 0.2598], ["H", 0.8333, 0.5, 0.2598], ["H", 0.0, 0.8333, 0.2598], ["H", 1.0, 0.3333, 0.2598], ["O", 0.8159, 0.5216, 0.752], ["N", 0.009, 0.5195, 0.645], ["O", 0.1776, 0.7303, 0.9027], ["O", 0.4544, 0.3606, 0.7674], ["O", 0.151, 0.9848, 0.6919], ["Hf", 0.4832, 0.4503, 0.8088], ["O", 0.9454, 0.169, 0.795], ["O", 0.1887, 0.1202, 0.87], ["O", 0.8244, 0.3166, 0.6882], ["Mg", 0.3093, 0.1074, 0.8366], ["Mg", 0.9459, 0.8002, 0.9438], ["Mg", 0.5262, 0.4634, 0.7294], ["O", 0.1157, 0.3897, 0.8539], ["O", 0.9455, 0.5236, 0.853], ["Hf", 0.4861, 0.0092, 0.7288], ["O", 0.4961, 0.2427, 0.8164], ["Mg", 0.2715, 0.1668, 0.7646], ["Hf", 0.6577, 0.8384, 0.7205], ["Hf", 0.8611, 0.6406, 0.8361], ["Mg", 0.2164, 0.01, 0.9424], ["O", 0.2868, 0.6847, 0.8568], ["Mg", 0.1742, 0.6747, 0.9438], ["O", 0.6693, 0.3368, 0.961], ["N", 0.3716, 0.1778, 0.9592], ["O", 0.0085, 0.6864, 0.6949], ["O", 0.7026, 0.4981, 0.8608], ["N", 0.6906, 0.5558, 0.8051], ["Hf", 0.9423, 0.2902, 0.8277], ["O", 0.8183, 0.0171, 0.7395], ["Mg", 0.1521, 0.1579, 0.6644], ["O", 0.5204, 0.6865, 0.6902], ["N", 0.937, 0.8502, 0.8449], ["O", 0.4828, 0.9886, 0.6447], ["O", 0.1664, 0.3434, 0.9615], ["O", 0.9356, 0.1015, 0.8463], ["Hf", 0.1463, 0.6386, 0.6714], ["O", 0.754, 0.2254, 0.8512], ["Mg", 0.575, 0.1087, 0.828], ["O", 0.3121, 0.0043, 0.7458], ["O", 0.3095, 0.8499, 0.699], ["Mg", 0.8461, 0.0027, 0.6629], ["O", 0.4962, 0.1375, 0.6929], ["Hf", 0.7701, 0.358, 0.7252], ["O", 0.67, 0.6676, 0.7402], ["Mg", 0.8895, 0.0258, 0.9414], ["Hf", 0.6322, 0.4857, 0.9411], ["Hf", 0.0658, 0.3044, 0.7184], ["O", 0.3295, 0.1644, 0.6466], ["Mg", 0.3331, 0.4836, 0.9406], ["O", 0.9977, 0.1487, 0.6902], ["O", 0.1359, 0.6719, 0.7506], ["O", 0.6864, 0.4723, 0.7001], ["Mg", 0.2771, 0.5512, 0.8274], ["O", 0.0285, 0.9907, 0.9596], ["O", 0.3816, 0.4114, 0.8483], ["O", 0.1388, 0.2, 0.7401], ["Mg", 0.9904, 0.0086, 0.7213], ["Mg", 0.5094, 0.8493, 0.9459], ["N", 0.6542, 0.3171, 0.6444], ["O", 0.5275, 0.0151, 0.9619], ["O", 0.002, 0.9942, 0.6431], ["O", 0.8768, 0.8823, 0.9112], ["Hf", 0.32, 0.0015, 0.6694], ["O", 0.6083, 0.3264, 0.9067], ["O", 0.82, 0.8362, 0.6927], ["Mg", 0.6743, 0.6873, 0.6618], ["Hf", 0.3703, 0.8663, 0.8837], ["Mg", 0.6398, 0.3324, 0.7857], ["Hf", 0.7654, 0.3714, 0.8777], ["Mg", 0.8287, 0.6705, 0.713], ["O", 0.8641, 0.1738, 0.9583], ["O", 0.0213, 0.4998, 0.9602], ["O", 0.8052, 0.1345, 0.642], ["O", 0.4054, 0.9966, 0.8508], ["O", 0.3287, 0.6654, 0.6474], ["O", 0.6876, 0.8546, 0.9555], ["Mg", 0.8254, 0.4876, 0.6622], ["Hf", 0.8099, 0.6923, 0.7736], ["O", 0.7973, 0.8563, 0.7895], ["O", 0.8035, 0.6352, 0.9608], ["O", 0.9189, 0.4082, 0.9042], ["O", 0.3632, 0.0048, 0.9127], ["N", 0.6349, 0.1888, 0.7484], ["Mg", 0.5057, 0.8321, 0.6636], ["Hf", 0.0159, 0.344, 0.9363], ["O", 0.3757, 0.3766, 0.9089], ["O", 0.8303, 0.6649, 0.6459], ["O", 0.6413, 0.0176, 0.799], ["O", 0.2091, 0.3431, 0.6454], ["Hf", 0.512, 0.159, 0.9384], ["O", 0.4955, 0.5094, 0.9632], ["Mg", 0.6675, 0.7826, 0.9133], ["O", 0.8183, 0.3268, 0.7967], ["Hf", 0.2132, 0.3187, 0.8845], ["O", 0.5249, 0.8461, 0.9032], ["O", 0.5115, 0.5095, 0.6454], ["O", 0.9626, 0.6682, 0.7971], ["Hf", 0.1148, 0.5521, 0.8805], ["O", 0.3442, 0.6758, 0.9587], ["O", 0.1836, 0.4897, 0.6955], ["Hf", 0.9674, 0.0014, 0.812], ["Mg", 0.5275, 0.452, 0.8807], ["Mg", 0.5761, 0.8156, 0.7902], ["O", 0.5296, 0.8628, 0.7483], ["O", 0.098, 0.4703, 0.8039], ["Hf", 0.6709, 0.1668, 0.6645], ["O", 0.4494, 0.614, 0.8029], ["O", 0.1334, 0.818, 0.9586], ["O", 0.9717, 0.8288, 0.7417], ["O", 0.64, 0.6015, 0.9081], ["Hf", 0.7832, 0.1389, 0.7688], ["Hf", 0.3501, 0.4986, 0.6716], ["Hf", 0.9965, 0.5167, 0.7753], ["O", 0.6189, 0.9747, 0.6951], ["Hf", 0.9843, 0.0014, 0.8768], ["O", 0.1732, 0.8286, 0.6457], ["Hf", 0.1471, 0.8265, 0.7287], ["Mg", 0.997, 0.8317, 0.6641], ["N", 0.9388, 0.3471, 0.7438], ["Mg", 0.5137, 0.3421, 0.669], ["O", 0.67, 0.8428, 0.643], ["O", 0.1687, 0.0801, 0.8022], ["O", 0.3901, 0.3788, 0.6968], ["O", 0.023, 0.1746, 0.9062], ["N", 0.1885, 0.4687, 0.9094]]}, "structure_after_r2scan": {"lattice_angstrom": [[9.567, 5.524, 0.0], [-9.567, 5.524, 0.0], [0.0, 0.0, 46.385]], "sites_fractional": [["Ga", 0.9948, 0.4966, 0.6061], ["Ga", 0.1632, 0.828, 0.6044], ["Ga", 0.9974, 0.9969, 0.6035], ["Ga", 0.1666, 0.3334, 0.6061], ["Ga", 0.3276, 0.664, 0.6054], ["Ga", 0.3307, 0.1676, 0.6053], ["Ga", 0.4987, 0.4995, 0.6049], ["Ga", 0.6655, 0.8345, 0.6037], ["Ga", 0.4953, 0.9981, 0.6038], ["Ga", 0.6611, 0.3298, 0.6051], ["Ga", 0.8296, 0.6622, 0.6054], ["Ga", 0.8295, 0.1632, 0.6033], ["N", 0.1645, 0.6641, 0.5909], ["N", 0.3284, 0.9992, 0.5915], ["N", 0.1648, 0.1663, 0.5914], ["N", 0.332, 0.5007, 0.5917], ["N", 0.4947, 0.8304, 0.5914], ["N", 0.4947, 0.3323, 0.591], ["N", 0.6648, 0.6658, 0.5912], ["N", 0.8323, 0.9981, 0.5898], ["N", 0.6619, 0.1629, 0.5902], ["N", 0.8288, 0.497, 0.5908], ["N", 0.9975, 0.8288, 0.5913], ["N", 0.9992, 0.3311, 0.5919], ["Ga", 0.1664, 0.6661, 0.549], ["Ga", 0.3326, 0.0002, 0.549], ["Ga", 0.1669, 0.1672, 0.5492], ["Ga", 0.3333, 0.5002, 0.5493], ["Ga", 0.499, 0.8327, 0.549], ["Ga", 0.4996, 0.3333, 0.5491], ["Ga", 0.6668, 0.6663, 0.5491], ["Ga", 0.8334, 0.9999, 0.5483], ["Ga", 0.6662, 0.1666, 0.5486], ["Ga", 0.833, 0.4998, 0.5492], ["Ga", 0.9994, 0.8322, 0.549], ["Ga", 0.0005, 0.3336, 0.5494], ["N", 0.0, 0.5, 0.5351], ["N", 0.1667, 0.8333, 0.5351], ["N", 0.0, 0.0, 0.5351], ["N", 0.1667, 0.3333, 0.5351], ["N", 0.3333, 0.6667, 0.5351], ["N", 0.3333, 0.1667, 0.5351], ["N", 0.5, 0.5, 0.5351], ["N", 0.6667, 0.8333, 0.5351], ["N", 0.5, 0.0, 0.5351], ["N", 0.6667, 0.3333, 0.5351], ["N", 0.8333, 0.6667, 0.5351], ["N", 0.8333, 0.1667, 0.5351], ["Ga", 0.0, 0.5, 0.4929], ["Ga", 0.1667, 0.8333, 0.4929], ["Ga", 0.0, 0.0, 0.4929], ["Ga", 0.1667, 0.3333, 0.4929], ["Ga", 0.3333, 0.6667, 0.4929], ["Ga", 0.3333, 0.1667, 0.4929], ["Ga", 0.5, 0.5, 0.4929], ["Ga", 0.6667, 0.8333, 0.4929], ["Ga", 0.5, 0.0, 0.4929], ["Ga", 0.6667, 0.3333, 0.4929], ["Ga", 0.8333, 0.6667, 0.4929], ["Ga", 0.8333, 0.1667, 0.4929], ["N", 0.1667, 0.6667, 0.4791], ["N", 0.3333, 1.0, 0.4791], ["N", 0.1667, 0.1667, 0.4791], ["N", 0.3333, 0.5, 0.4791], ["N", 0.5, 0.8333, 0.4791], ["N", 0.5, 0.3333, 0.4791], ["N", 0.6667, 0.6667, 0.4791], ["N", 0.8333, 1.0, 0.4791], ["N", 0.6667, 0.1667, 0.4791], ["N", 0.8333, 0.5, 0.4791], ["N", 0.0, 0.8333, 0.4791], ["N", 1.0, 0.3333, 0.4791], ["Ga", 0.1667, 0.6667, 0.4369], ["Ga", 0.3333, 1.0, 0.4369], ["Ga", 0.1667, 0.1667, 0.4369], ["Ga", 0.3333, 0.5, 0.4369], ["Ga", 0.5, 0.8333, 0.4369], ["Ga", 0.5, 0.3333, 0.4369], ["Ga", 0.6667, 0.6667, 0.4369], ["Ga", 0.8333, 1.0, 0.4369], ["Ga", 0.6667, 0.1667, 0.4369], ["Ga", 0.8333, 0.5, 0.4369], ["Ga", 0.0, 0.8333, 0.4369], ["Ga", 1.0, 0.3333, 0.4369], ["N", 0.0, 0.5, 0.4231], ["N", 0.1667, 0.8333, 0.4231], ["N", 0.0, 0.0, 0.4231], ["N", 0.1667, 0.3333, 0.4231], ["N", 0.3333, 0.6667, 0.4231], ["N", 0.3333, 0.1667, 0.4231], ["N", 0.5, 0.5, 0.4231], ["N", 0.6667, 0.8333, 0.4231], ["N", 0.5, 0.0, 0.4231], ["N", 0.6667, 0.3333, 0.4231], ["N", 0.8333, 0.6667, 0.4231], ["N", 0.8333, 0.1667, 0.4231], ["Ga", 0.0, 0.5, 0.3809], ["Ga", 0.1667, 0.8333, 0.3809], ["Ga", 0.0, 0.0, 0.3809], ["Ga", 0.1667, 0.3333, 0.3809], ["Ga", 0.3333, 0.6667, 0.3809], ["Ga", 0.3333, 0.1667, 0.3809], ["Ga", 0.5, 0.5, 0.3809], ["Ga", 0.6667, 0.8333, 0.3809], ["Ga", 0.5, 0.0, 0.3809], ["Ga", 0.6667, 0.3333, 0.3809], ["Ga", 0.8333, 0.6667, 0.3809], ["Ga", 0.8333, 0.1667, 0.3809], ["N", 0.1667, 0.6667, 0.3671], ["N", 0.3333, 1.0, 0.3671], ["N", 0.1667, 0.1667, 0.3671], ["N", 0.3333, 0.5, 0.3671], ["N", 0.5, 0.8333, 0.3671], ["N", 0.5, 0.3333, 0.3671], ["N", 0.6667, 0.6667, 0.3671], ["N", 0.8333, 1.0, 0.3671], ["N", 0.6667, 0.1667, 0.3671], ["N", 0.8333, 0.5, 0.3671], ["N", 0.0, 0.8333, 0.3671], ["N", 1.0, 0.3333, 0.3671], ["H", 0.3333, 1.0, 0.3451], ["H", 0.1667, 0.1667, 0.3451], ["H", 0.3333, 0.5, 0.3451], ["H", 0.5, 0.8333, 0.3451], ["H", 0.6667, 0.6667, 0.3451], ["H", 0.6667, 0.1667, 0.3451], ["H", 0.8333, 0.5, 0.3451], ["H", 0.0, 0.8333, 0.3451], ["H", 1.0, 0.3333, 0.3451], ["Ga", 0.0033, 0.5001, 0.9999], ["Ga", 0.1642, 0.834, 0.9995], ["Ga", 0.0098, 0.0036, 0.9999], ["Ga", 0.1673, 0.3339, 0.0005], ["Ga", 0.3367, 0.6686, 0.9996], ["Ga", 0.3421, 0.1745, 0.9987], ["Ga", 0.499, 0.5022, 0.0031], ["Ga", 0.6745, 0.8371, 0.9969], ["Ga", 0.5033, 0.0044, 0.0016], ["Ga", 0.6701, 0.3347, 0.0012], ["Ga", 0.8301, 0.6618, 0.0014], ["Ga", 0.8373, 0.1694, 0.9986], ["N", 0.1699, 0.67, 0.0131], ["N", 0.3326, 0.9997, 0.0136], ["N", 0.1729, 0.1699, 0.0138], ["N", 0.3323, 0.5025, 0.0146], ["N", 0.5065, 0.8356, 0.0127], ["N", 0.5054, 0.3382, 0.0152], ["N", 0.6686, 0.6715, 0.014], ["N", 0.8391, 0.0024, 0.0123], ["N", 0.6724, 0.1694, 0.0142], ["N", 0.8378, 0.5006, 0.0142], ["N", 0.9978, 0.8311, 0.0138], ["N", 0.0005, 0.3337, 0.0142], ["Ga", 0.1672, 0.6673, 0.0555], ["Ga", 0.3328, 0.9999, 0.0556], ["Ga", 0.1679, 0.1673, 0.0557], ["Ga", 0.3325, 0.5003, 0.0563], ["Ga", 0.5013, 0.8332, 0.0553], ["Ga", 0.5002, 0.3332, 0.0565], ["Ga", 0.6672, 0.6684, 0.056], ["Ga", 0.8338, 0.0002, 0.055], ["Ga", 0.6682, 0.1673, 0.056], ["Ga", 0.8341, 0.4999, 0.0561], ["Ga", 0.9999, 0.8332, 0.0559], ["Ga", 0.9997, 0.3331, 0.0558], ["N", 0.0, 0.5, 0.0698], ["N", 0.1667, 0.8333, 0.0698], ["N", 0.0, 0.0, 0.0698], ["N", 0.1667, 0.3333, 0.0698], ["N", 0.3333, 0.6667, 0.0698], ["N", 0.3333, 0.1667, 0.0698], ["N", 0.5, 0.5, 0.0698], ["N", 0.6667, 0.8333, 0.0698], ["N", 0.5, 0.0, 0.0698], ["N", 0.6667, 0.3333, 0.0698], ["N", 0.8333, 0.6667, 0.0698], ["N", 0.8333, 0.1667, 0.0698], ["Ga", 0.0, 0.5, 0.112], ["Ga", 0.1667, 0.8333, 0.112], ["Ga", 0.0, 0.0, 0.112], ["Ga", 0.1667, 0.3333, 0.112], ["Ga", 0.3333, 0.6667, 0.112], ["Ga", 0.3333, 0.1667, 0.112], ["Ga", 0.5, 0.5, 0.112], ["Ga", 0.6667, 0.8333, 0.112], ["Ga", 0.5, 0.0, 0.112], ["Ga", 0.6667, 0.3333, 0.112], ["Ga", 0.8333, 0.6667, 0.112], ["Ga", 0.8333, 0.1667, 0.112], ["N", 0.1667, 0.6667, 0.1258], ["N", 0.3333, 1.0, 0.1258], ["N", 0.1667, 0.1667, 0.1258], ["N", 0.3333, 0.5, 0.1258], ["N", 0.5, 0.8333, 0.1258], ["N", 0.5, 0.3333, 0.1258], ["N", 0.6667, 0.6667, 0.1258], ["N", 0.8333, 1.0, 0.1258], ["N", 0.6667, 0.1667, 0.1258], ["N", 0.8333, 0.5, 0.1258], ["N", 0.0, 0.8333, 0.1258], ["N", 1.0, 0.3333, 0.1258], ["Ga", 0.1667, 0.6667, 0.168], ["Ga", 0.3333, 1.0, 0.168], ["Ga", 0.1667, 0.1667, 0.168], ["Ga", 0.3333, 0.5, 0.168], ["Ga", 0.5, 0.8333, 0.168], ["Ga", 0.5, 0.3333, 0.168], ["Ga", 0.6667, 0.6667, 0.168], ["Ga", 0.8333, 1.0, 0.168], ["Ga", 0.6667, 0.1667, 0.168], ["Ga", 0.8333, 0.5, 0.168], ["Ga", 0.0, 0.8333, 0.168], ["Ga", 1.0, 0.3333, 0.168], ["N", 0.0, 0.5, 0.1818], ["N", 0.1667, 0.8333, 0.1818], ["N", 0.0, 0.0, 0.1818], ["N", 0.1667, 0.3333, 0.1818], ["N", 0.3333, 0.6667, 0.1818], ["N", 0.3333, 0.1667, 0.1818], ["N", 0.5, 0.5, 0.1818], ["N", 0.6667, 0.8333, 0.1818], ["N", 0.5, 0.0, 0.1818], ["N", 0.6667, 0.3333, 0.1818], ["N", 0.8333, 0.6667, 0.1818], ["N", 0.8333, 0.1667, 0.1818], ["Ga", 0.0, 0.5, 0.224], ["Ga", 0.1667, 0.8333, 0.224], ["Ga", 0.0, 0.0, 0.224], ["Ga", 0.1667, 0.3333, 0.224], ["Ga", 0.3333, 0.6667, 0.224], ["Ga", 0.3333, 0.1667, 0.224], ["Ga", 0.5, 0.5, 0.224], ["Ga", 0.6667, 0.8333, 0.224], ["Ga", 0.5, 0.0, 0.224], ["Ga", 0.6667, 0.3333, 0.224], ["Ga", 0.8333, 0.6667, 0.224], ["Ga", 0.8333, 0.1667, 0.224], ["N", 0.1667, 0.6667, 0.2378], ["N", 0.3333, 1.0, 0.2378], ["N", 0.1667, 0.1667, 0.2378], ["N", 0.3333, 0.5, 0.2378], ["N", 0.5, 0.8333, 0.2378], ["N", 0.5, 0.3333, 0.2378], ["N", 0.6667, 0.6667, 0.2378], ["N", 0.8333, 1.0, 0.2378], ["N", 0.6667, 0.1667, 0.2378], ["N", 0.8333, 0.5, 0.2378], ["N", 0.0, 0.8333, 0.2378], ["N", 1.0, 0.3333, 0.2378], ["H", 0.3333, 1.0, 0.2598], ["H", 0.1667, 0.1667, 0.2598], ["H", 0.3333, 0.5, 0.2598], ["H", 0.5, 0.8333, 0.2598], ["H", 0.6667, 0.6667, 0.2598], ["H", 0.6667, 0.1667, 0.2598], ["H", 0.8333, 0.5, 0.2598], ["H", 0.0, 0.8333, 0.2598], ["H", 1.0, 0.3333, 0.2598], ["O", 0.802, 0.5182, 0.7527], ["N", 0.0009, 0.5169, 0.6454], ["O", 0.1773, 0.7344, 0.903], ["O", 0.4462, 0.3639, 0.7677], ["O", 0.1436, 0.9829, 0.692], ["Hf", 0.4767, 0.4531, 0.809], ["O", 0.9402, 0.173, 0.7951], ["O", 0.1856, 0.1222, 0.8705], ["O", 0.8171, 0.3105, 0.689], ["Mg", 0.3064, 0.1114, 0.8367], ["Mg", 0.9444, 0.8028, 0.9436], ["Mg", 0.5165, 0.4652, 0.7296], ["O", 0.1148, 0.3964, 0.8534], ["O", 0.9437, 0.5314, 0.8533], ["Hf", 0.4781, 0.009, 0.7292], ["O", 0.4928, 0.2479, 0.8168], ["Mg", 0.2645, 0.1703, 0.7646], ["Hf", 0.6495, 0.8383, 0.7205], ["Hf", 0.8577, 0.6472, 0.8364], ["Mg", 0.2149, 0.0128, 0.9418], ["O", 0.2851, 0.6915, 0.8565], ["Mg", 0.1737, 0.6777, 0.9437], ["O", 0.6673, 0.3385, 0.9614], ["N", 0.3709, 0.1789, 0.9594], ["O", 0.0006, 0.6849, 0.695], ["O", 0.7027, 0.5062, 0.8617], ["N", 0.6837, 0.56, 0.806], ["Hf", 0.9383, 0.2949, 0.8276], ["O", 0.8112, 0.0181, 0.7393], ["Mg", 0.1451, 0.1549, 0.6648], ["O", 0.5118, 0.6836, 0.6905], ["N", 0.9322, 0.8573, 0.8448], ["O", 0.4758, 0.9861, 0.6447], ["O", 0.1667, 0.3481, 0.9615], ["O", 0.9345, 0.109, 0.8465], ["Hf", 0.1385, 0.6356, 0.6717], ["O", 0.7518, 0.2315, 0.8519], ["Mg", 0.5729, 0.1157, 0.8283], ["O", 0.3044, 0.0033, 0.7461], ["O", 0.3011, 0.8482, 0.6991], ["Mg", 0.8393, 0.999, 0.6629], ["O", 0.4884, 0.1356, 0.693], ["Hf", 0.761, 0.3565, 0.7255], ["O", 0.6614, 0.668, 0.7405], ["Mg", 0.8902, 0.0306, 0.9412], ["Hf", 0.6309, 0.4876, 0.9412], ["Hf", 0.0518, 0.3012, 0.7179], ["O", 0.3229, 0.1619, 0.6467], ["Mg", 0.3331, 0.4867, 0.9402], ["O", 0.9882, 0.1445, 0.6899], ["O", 0.1256, 0.6718, 0.7505], ["O", 0.6798, 0.473, 0.6998], ["Mg", 0.2697, 0.5602, 0.8261], ["O", 0.0264, 0.9925, 0.9599], ["O", 0.3792, 0.4113, 0.849], ["O", 0.1284, 0.2013, 0.7401], ["Mg", 0.9818, 0.0072, 0.7213], ["Mg", 0.5091, 0.8536, 0.946], ["N", 0.6473, 0.3143, 0.6448], ["O", 0.5282, 0.0198, 0.9622], ["O", 0.9959, 0.9917, 0.6431], ["O", 0.8763, 0.8866, 0.9112], ["Hf", 0.3131, 0.9988, 0.6694], ["O", 0.6089, 0.3319, 0.907], ["O", 0.8125, 0.8345, 0.6929], ["Mg", 0.6666, 0.684, 0.6623], ["Hf", 0.3692, 0.87, 0.8835], ["Mg", 0.6354, 0.3384, 0.7858], ["Hf", 0.7669, 0.3796, 0.8779], ["Mg", 0.8213, 0.6695, 0.7135], ["O", 0.8655, 0.1777, 0.9586], ["O", 0.0223, 0.5026, 0.9603], ["O", 0.7969, 0.1302, 0.6422], ["O", 0.4033, 0.0022, 0.8512], ["O", 0.3215, 0.6632, 0.6476], ["O", 0.6871, 0.8584, 0.9558], ["Mg", 0.8171, 0.4865, 0.6625], ["Hf", 0.8013, 0.6938, 0.774], ["O", 0.7922, 0.86, 0.7897], ["O", 0.8021, 0.6382, 0.961], ["O", 0.9199, 0.4146, 0.9045], ["O", 0.3631, 0.0067, 0.9129], ["N", 0.627, 0.1882, 0.7489], ["Mg", 0.4989, 0.8295, 0.6636], ["Hf", 0.0163, 0.347, 0.9357], ["O", 0.3722, 0.3774, 0.9089], ["O", 0.8232, 0.6638, 0.6459], ["O", 0.6373, 0.0206, 0.7999], ["O", 0.2026, 0.3401, 0.6456], ["Hf", 0.511, 0.1617, 0.9382], ["O", 0.4941, 0.5099, 0.9635], ["Mg", 0.6671, 0.7873, 0.9134], ["O", 0.8112, 0.3292, 0.7972], ["Hf", 0.2133, 0.3239, 0.8838], ["O", 0.5239, 0.8509, 0.9034], ["O", 0.5045, 0.5077, 0.6456], ["O", 0.9542, 0.6708, 0.7972], ["Hf", 0.1139, 0.5576, 0.8802], ["O", 0.3444, 0.6802, 0.9591], ["O", 0.176, 0.4874, 0.6958], ["Hf", 0.963, 0.0065, 0.8119], ["Mg", 0.5258, 0.4542, 0.8811], ["Mg", 0.5722, 0.8191, 0.7906], ["O", 0.5244, 0.8651, 0.7488], ["O", 0.0911, 0.4747, 0.8035], ["Hf", 0.6649, 0.164, 0.6649], ["O", 0.4439, 0.6175, 0.8034], ["O", 0.133, 0.821, 0.9588], ["O", 0.9639, 0.8284, 0.7418], ["O", 0.6365, 0.6049, 0.9089], ["Hf", 0.7766, 0.139, 0.769], ["Hf", 0.3423, 0.4963, 0.6719], ["Hf", 0.9863, 0.518, 0.7753], ["O", 0.6103, 0.9722, 0.695], ["Hf", 0.9814, 0.0078, 0.8768], ["O", 0.1667, 0.827, 0.6457], ["Hf", 0.1394, 0.8272, 0.7287], ["Mg", 0.9901, 0.8292, 0.6642], ["N", 0.9286, 0.3461, 0.7444], ["Mg", 0.5061, 0.3392, 0.6693], ["O", 0.6631, 0.8391, 0.6432], ["O", 0.1646, 0.0852, 0.8025], ["O", 0.3816, 0.3766, 0.6971], ["O", 0.0195, 0.1797, 0.9066], ["N", 0.1896, 0.4742, 0.9091]]}, "definitions": "The barrier for holes is the channel's valence edge less the insulator's, and that for electrons is the insulator's conduction edge less the channel's. By our own rule, the glass's valence edge passes over one filled level for every 20 anions, which in oxides usually puts it 0.2 to 0.7 eV under the highest, and with nitrogen can put it further. Its conduction edge passes over up to as many empty levels that are spread over fewer than ten atoms.", "run_times": ["r²SCAN and HSE06 on the channel's crystal (4 atoms): 11 s on 16 vCPUs (Intel Xeon).", "melt, quench and vibrations of the glass with PET-MAD, 6 runs (112 atoms): 1,973 to 2,738 s each on 4 vCPUs (AMD EPYC).", "r²SCAN relaxation of the glass in the DFT code, 6 runs (112 atoms): 167 to 360 s each on 16 vCPUs (AMD EPYC, Intel Xeon).", "levels of the glass in the DFT code, once with HSE06 and twice with dielectric-dependent PBE0, 6 runs (112 atoms): 385 to 897 s each on 16 vCPUs (AMD EPYC, Intel Xeon).", "melt and quench of the insulator on the channel with PET-MAD, 10 runs (293 atoms): 694 to 1,931 s each on 16 vCPUs (AMD EPYC, Intel Xeon).", "r²SCAN relaxation of the stack in the DFT code, 10 runs (383 atoms): 465 to 1,426 s each on 16 vCPUs (Intel Xeon)."]}